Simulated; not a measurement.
{"formula": "V4FeRu5", "space_group": "P4/mmm", "property": "plasma frequency and Fermi velocity", "method": {"name": "r²SCAN", "program": "The DFT code and BoltzTraP2 26.3.1", "known_error": "In our tests on 28 metals, its plasma frequencies missed the measured ones by 13% in the median and were mostly too high, most of all in the magnets Fe and FeSn, at 1.7 and 2.6 times the measured."}, "notes": ["BoltzTraP2 interpolated the bands from 952 irreducible k-points. The sums over the Fermi surface are at 300 K, without spin–orbit coupling. The plasma frequency is Drude's, unscreened. All electrons are taken to have one mean free path λ, which isn't calculated. Correlations that make electrons heavier are left out.", "These are the figures of the magnetic order that is given, and can change much with that order.", "The remaining notes are on the crystal's structure and ground state.", "r²SCAN puts the magnetic metals Cr, Fe and Co too low in energy beside many of their compounds, so one that has been made can seem unstable, most of all where that element is among its competing phases.", "r²SCAN can give a metal moments that are too large, or that the real one lacks, and can choose the wrong order."], "structure": {"cell": {"a": 3, "c": 14.861}, "sites": [["V", "2g", 0, 0, 0.1945], ["V", "2g", 0, 0, 0.399], ["Fe", "1a", 0, 0, 0], ["Ru", "1d", 0.5, 0.5, 0.5], ["Ru", "2h", 0.5, 0.5, 0.1022], ["Ru", "2h", 0.5, 0.5, 0.3004]], "relaxed_in": "r²SCAN", "starting_structure": "a calculated one from the Alexandria database"}, "values": {"plasma_frequency_eV": 4.27, "rms_fermi_velocity_1e5_m_per_s": 3.25, "resistivity_times_mean_free_path_1e-16_ohm_m2": 9.85, "lowest_plasma_frequency_eV": 3.46, "highest_plasma_frequency_eV": 4.62, "resistivity_times_mean_free_path_along_best_axis_1e-16_ohm_m2": 8.38, "resistivity_times_mean_free_path_along_worst_axis_1e-16_ohm_m2": 15.2, "spin_polarisation_of_current_percent": -26}, "ground_state": {"method": "r²SCAN", "program": "dft", "energy_above_hull_meV_per_atom": 8, "magnetic_order": "ferrimagnetic"}, "notes_on_the_results": {"notes": ["The plasma frequency is 4.62 eV in the ab plane and 3.46 along c, with a root mean square of 4.27.", "The resistivity times λ is 8.38 × 10⁻¹⁶ Ω m² in the ab plane and 15.2 along c, with a harmonic mean of 9.85.", "The mean plasma frequency is 2.60 eV for the majority spin and 3.39 eV for the minority spin, which add in squares. In these sums the two spins have 0.15 and 0.73 states per eV and atom, with root-mean-square velocities of 4.79 and 2.83 × 10⁵ m/s. With one relaxation time, the current's spin polarisation is 26%, in favour of the minority spin."]}, "run_times": {"this_property": ["r²SCAN single point with band energies, 8 runs (10 atoms, 676 k-points, spin-polarised): from 20 s (bands at 70 k-points) to 39 s (bands at 320 k-points) on 16 vCPUs (AMD EPYC), summing to 3.8 min.", "BoltzTraP2, band interpolation and Boltzmann transport, 4 runs (10 atoms): from 7 s (25 bands, 70 irreducible k-points) to 22 s (26 bands, 952 irreducible k-points) on 4 vCPUs (AMD EPYC), summing to 48 s.", "Together these used 64 vCPU-minutes."]}}